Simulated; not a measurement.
{"material": "amorphous Al₀.₆Si₀.₄O₁.₇ on monolayer WS₂", "family": "amorphous insulators on monolayer channels", "design": {"channel": "WS2", "host": "Al", "guest": "Si", "share": 0.4, "nitrogen": 0}, "what": "one cell of amorphous Al₀.₆Si₀.₄O₁.₇", "formula": "Al26O73Si17", "method": "Quenched from the melt with the learned potential PET-MAD, which also gave the vibrations, and relaxed with its cell in r²SCAN (our DFT code). The gap with vibrations is from one snapshot, so its difference from the gap at rest is noisy. A gap is at Γ. It passes over one filled level for every 20 anions, and up to as many empty ones that are spread over fewer than ten atoms. The optical permittivity is from r²SCAN in VASP.", "check_against_measurements": {"summary": "This method failed its check, against 20 barriers for holes by photoemission on MoS₂ and WS₂ of one or more layers. A change of insulator was 1.31 eV off (root mean square), where 0.5 was allowed and predicting no change gives 1.28. The values were 1.0 eV off, and the worst, one each of TiO₂ and ZnO, 2.5 eV. Three changes of channel on silica were 0.95 eV off, against 0.57. Six conduction edges by internal photoemission were from 0.4 eV too low to 1.4 eV too high. These figures are from before hydrogen was tethered to the anions in the melt. The channel's gap, which the barrier for electrons subtracts, is unchecked, as are the density, the permittivity and the bonds.", "properties": {}}, "caveats": ["By our own rule, a cell is partly crystallised if its cations' strongest Bragg peak is over half a perfect crystal's. Glassy ones have 0.15 to 0.4 of it, and some lie between.", "The hybrid's gaps of these glasses can miss those of real films by about 2 eV either way. Silica's is 9.9 eV against a measured 8.9 (Afanas'ev and Stesmans, 2000)."], "quench_ps": 13.8, "partly_crystallised": false, "density_g_cm3": 2.282, "optical_permittivity_zz": 2.23, "gap_ev": {"r2scan": 4.429, "hse06": 5.529, "dielectric_dependent_pbe0": 8.296, "dielectric_dependent_pbe0_with_vibrations": 8.14}, "cations": {"Al": {"anions_around": 4.154, "median_bond_angstrom": 1.779}, "Si": {"anions_around": 4.0, "median_bond_angstrom": 1.617}}, "largest_force_left_ev_angstrom": 0.062, "structure_from_learned_potential": {"lattice_angstrom": [[11.975, 0.0, 0.0], [0.0, 11.975, 0.0], [0.0, 0.0, 11.975]], "sites_fractional": [["O", 0.3217, 0.9954, 0.29], ["O", 0.0865, 0.9054, 0.5977], ["O", 0.6074, 0.9937, 0.305], ["O", 0.7688, 0.8639, 0.9489], ["Al", 0.313, 0.6711, 0.1324], ["Al", 0.2817, 0.4435, 0.5825], ["Al", 0.7237, 0.6794, 0.1753], ["Al", 0.4811, 0.4907, 0.3876], ["O", 0.3299, 0.6179, 0.273], ["O", 0.1564, 0.4624, 0.2594], ["O", 0.3232, 0.9829, 0.0708], ["Al", 0.5676, 0.1164, 0.357], ["O", 0.6691, 0.0261, 0.5683], ["O", 0.071, 0.5204, 0.9607], ["Al", 0.928, 0.4805, 0.9663], ["Si", 0.0533, 0.0038, 0.0588], ["Al", 0.8485, 0.6609, 0.7763], ["O", 0.2583, 0.4123, 0.9295], ["O", 0.4177, 0.71, 0.0449], ["Al", 0.6897, 0.5469, 0.3833], ["O", 0.9296, 0.7747, 0.7534], ["Al", 0.0921, 0.4883, 0.1186], ["O", 0.8417, 0.7366, 0.1173], ["Al", 0.732, 0.2643, 0.7389], ["O", 0.3414, 0.9766, 0.8563], ["O", 0.5513, 0.8766, 0.1078], ["Al", 0.9933, 0.3121, 0.7987], ["O", 0.4664, 0.1931, 0.2783], ["O", 0.6152, 0.4315, 0.4382], ["O", 0.6534, 0.2121, 0.4205], ["O", 0.3453, 0.5339, 0.6671], ["O", 0.2748, 0.1683, 0.9544], ["O", 0.9374, 0.3441, 0.9234], ["Al", 0.6548, 0.9127, 0.2027], ["O", 0.6368, 0.6795, 0.0472], ["O", 0.5866, 0.4978, 0.9081], ["O", 0.5522, 0.3258, 0.0585], ["O", 0.6959, 0.9058, 0.7447], ["O", 0.0567, 0.2579, 0.5436], ["Al", 0.3924, 0.2866, 0.3739], ["Si", 0.7497, 0.0149, 0.6791], ["Si", 0.6842, 0.8298, 0.8515], ["O", 0.6591, 0.773, 0.2717], ["Si", 0.1607, 0.2201, 0.6517], ["O", 0.7401, 0.4513, 0.0351], ["O", 0.4856, 0.9614, 0.6734], ["O", 0.3796, 0.7654, 0.7288], ["O", 0.9913, 0.6476, 0.516], ["Si", 0.9674, 0.3564, 0.6021], ["O", 0.1726, 0.6843, 0.6422], ["Si", 0.6332, 0.3838, 0.9647], ["Al", 0.9814, 0.243, 0.1509], ["Si", 0.6037, 0.3046, 0.5036], ["O", 0.1885, 0.6798, 0.4143], ["O", 0.0414, 0.4148, 0.6979], ["O", 0.272, 0.9254, 0.4904], ["O", 0.583, 0.8335, 0.5101], ["O", 0.8801, 0.292, 0.69], ["Si", 0.3726, 0.9503, 0.4059], ["Al", 0.4609, 0.3003, 0.1668], ["O", 0.4677, 0.2915, 0.4967], ["Si", 0.8427, 0.862, 0.0647], ["O", 0.1083, 0.0585, 0.4298], ["Al", 0.4213, 0.8876, 0.7786], ["O", 0.9682, 0.9016, 0.0386], ["O", 0.065, 0.2385, 0.2767], ["O", 0.9131, 0.4358, 0.5083], ["O", 0.7366, 0.5431, 0.2416], ["Si", 0.5566, 0.9534, 0.5633], ["O", 0.1589, 0.5024, 0.5042], ["O", 0.2031, 0.0968, 0.6165], ["O", 0.4509, 0.3982, 0.2791], ["Al", 0.9673, 0.8804, 0.67], ["Al", 0.8155, 0.4373, 0.162], ["O", 0.8452, 0.5801, 0.9007], ["O", 0.9949, 0.1218, 0.0761], ["Al", 0.2924, 0.7454, 0.337], ["O", 0.6567, 0.3117, 0.6238], ["O", 0.2545, 0.3086, 0.6238], ["O", 0.5501, 0.8274, 0.8958], ["O", 0.7825, 0.9457, 0.1491], ["Al", 0.1114, 0.1997, 0.4087], ["Al", 0.5636, 0.7674, 0.3858], ["Si", 0.2045, 0.5344, 0.9377], ["Al", 0.2405, 0.2943, 0.0096], ["Al", 0.2931, 0.6543, 0.7251], ["Al", 0.2317, 0.5318, 0.3662], ["O", 0.2185, 0.5754, 0.0762], ["O", 0.4151, 0.8194, 0.3747], ["O", 0.7054, 0.6985, 0.8207], ["Si", 0.2588, 0.9439, 0.1801], ["Al", 0.6956, 0.589, 0.934], ["O", 0.8741, 0.9831, 0.6426], ["O", 0.1294, 0.9772, 0.1722], ["Si", 0.8826, 0.5684, 0.5403], ["O", 0.8583, 0.3053, 0.189], ["O", 0.3475, 0.4709, 0.4436], ["O", 0.2422, 0.6304, 0.8601], ["O", 0.0956, 0.2131, 0.7676], ["O", 0.1394, 0.9984, 0.9539], ["Al", 0.1894, 0.3157, 0.2337], ["Si", 0.5322, 0.7749, 0.0264], ["O", 0.3121, 0.2972, 0.1423], ["O", 0.2621, 0.8041, 0.2019], ["O", 0.8442, 0.5697, 0.6668], ["Si", 0.161, 0.9954, 0.5358], ["O", 0.4724, 0.0249, 0.4622], ["O", 0.6857, 0.307, 0.8698], ["Si", 0.2714, 0.0345, 0.9518], ["Si", 0.1237, 0.6339, 0.5333], ["O", 0.9437, 0.5012, 0.1189], ["O", 0.1112, 0.3324, 0.0959], ["O", 0.7413, 0.1221, 0.7541], ["O", 0.7876, 0.6122, 0.4582], ["O", 0.5543, 0.6188, 0.3816], ["O", 0.2465, 0.2664, 0.3685]]}, "structure_after_r2scan": {"lattice_angstrom": [[11.872, 0.048, 0.203], [0.048, 12.077, 0.22], [0.203, 0.22, 11.921]], "sites_fractional": [["O", 0.313, 0.9854, 0.2954], ["O", 0.1057, 0.9283, 0.6448], ["O", 0.6076, 0.9976, 0.2906], ["O", 0.7751, 0.8605, 0.9362], ["Al", 0.3085, 0.6692, 0.124], ["Al", 0.2819, 0.4567, 0.5853], ["Al", 0.7241, 0.6781, 0.1716], ["Al", 0.4795, 0.4867, 0.3817], ["O", 0.3313, 0.6138, 0.2644], ["O", 0.1531, 0.461, 0.2619], ["O", 0.3252, 0.997, 0.0756], ["Al", 0.569, 0.1132, 0.3526], ["O", 0.6759, 0.0183, 0.5541], ["O", 0.0648, 0.5151, 0.9626], ["Al", 0.9206, 0.4729, 0.9711], ["Si", 0.0534, 0.0044, 0.062], ["Al", 0.8513, 0.6588, 0.7745], ["O", 0.2614, 0.4214, 0.934], ["O", 0.4158, 0.7041, 0.0327], ["Al", 0.688, 0.5435, 0.3834], ["O", 0.932, 0.7725, 0.7542], ["Al", 0.0862, 0.4865, 0.1213], ["O", 0.8432, 0.7363, 0.1103], ["Al", 0.7306, 0.258, 0.7343], ["O", 0.3511, 0.9889, 0.8601], ["O", 0.542, 0.867, 0.1079], ["Al", 0.9903, 0.3088, 0.8042], ["O", 0.4623, 0.1899, 0.2822], ["O", 0.6135, 0.4254, 0.432], ["O", 0.6522, 0.2077, 0.4153], ["O", 0.3436, 0.5544, 0.6561], ["O", 0.2775, 0.1791, 0.9529], ["O", 0.9368, 0.3386, 0.9313], ["Al", 0.6479, 0.9095, 0.1941], ["O", 0.6368, 0.6769, 0.0449], ["O", 0.5911, 0.4919, 0.9104], ["O", 0.5551, 0.3167, 0.0593], ["O", 0.7, 0.9008, 0.7333], ["O", 0.0632, 0.2651, 0.5499], ["Al", 0.3912, 0.2828, 0.3791], ["Si", 0.7522, 0.0117, 0.6667], ["Si", 0.6873, 0.8277, 0.8447], ["O", 0.6576, 0.7705, 0.2681], ["Si", 0.1679, 0.2302, 0.6573], ["O", 0.7449, 0.4372, 0.0367], ["O", 0.4913, 0.9619, 0.6702], ["O", 0.3704, 0.7769, 0.7382], ["O", 0.9882, 0.6525, 0.5079], ["Si", 0.9692, 0.3597, 0.6064], ["O", 0.1669, 0.6986, 0.631], ["Si", 0.6395, 0.3766, 0.9649], ["Al", 0.9807, 0.2384, 0.1625], ["Si", 0.6029, 0.2982, 0.4998], ["O", 0.1878, 0.682, 0.4046], ["O", 0.0367, 0.4164, 0.7035], ["O", 0.2788, 0.9303, 0.5079], ["O", 0.5845, 0.8281, 0.5077], ["O", 0.8801, 0.29, 0.6936], ["Si", 0.372, 0.9447, 0.4096], ["Al", 0.4594, 0.2962, 0.1687], ["O", 0.4659, 0.2857, 0.5], ["Si", 0.8435, 0.861, 0.0539], ["O", 0.1079, 0.0575, 0.4507], ["Al", 0.422, 0.8943, 0.781], ["O", 0.9697, 0.906, 0.031], ["O", 0.0649, 0.233, 0.2859], ["O", 0.9166, 0.4398, 0.5107], ["O", 0.7323, 0.5409, 0.2393], ["Si", 0.561, 0.9481, 0.5574], ["O", 0.1566, 0.5098, 0.5078], ["O", 0.2228, 0.1157, 0.6142], ["O", 0.4514, 0.3936, 0.2782], ["Al", 0.9746, 0.887, 0.6832], ["Al", 0.8102, 0.4292, 0.1686], ["O", 0.8431, 0.575, 0.8998], ["O", 0.9946, 0.1201, 0.0877], ["Al", 0.2991, 0.7409, 0.3273], ["O", 0.6586, 0.3069, 0.6174], ["O", 0.257, 0.3253, 0.6372], ["O", 0.5525, 0.8293, 0.8929], ["O", 0.7749, 0.9427, 0.1328], ["Al", 0.1117, 0.1967, 0.419], ["Al", 0.5631, 0.7611, 0.3873], ["Si", 0.1975, 0.5387, 0.936], ["Al", 0.2419, 0.3005, 0.0124], ["Al", 0.2854, 0.6689, 0.7183], ["Al", 0.2288, 0.5308, 0.3639], ["O", 0.208, 0.5813, 0.0735], ["O", 0.414, 0.8146, 0.3771], ["O", 0.7052, 0.6971, 0.8177], ["Si", 0.258, 0.9426, 0.1806], ["Al", 0.6928, 0.5881, 0.9307], ["O", 0.881, 0.9831, 0.6355], ["O", 0.1253, 0.9664, 0.1746], ["Si", 0.8815, 0.5708, 0.5369], ["O", 0.856, 0.2998, 0.2034], ["O", 0.3448, 0.47, 0.4418], ["O", 0.2259, 0.6345, 0.851], ["O", 0.0959, 0.2128, 0.7718], ["O", 0.1447, 0.0084, 0.9575], ["Al", 0.1872, 0.3148, 0.2388], ["Si", 0.5304, 0.7715, 0.0226], ["O", 0.311, 0.2977, 0.1446], ["O", 0.2701, 0.8031, 0.1934], ["O", 0.8417, 0.5736, 0.6646], ["Si", 0.1732, 0.0058, 0.557], ["O", 0.4761, 0.0174, 0.4563], ["O", 0.6897, 0.3022, 0.8669], ["Si", 0.2765, 0.0465, 0.9539], ["Si", 0.1213, 0.6412, 0.5273], ["O", 0.9368, 0.4964, 0.1234], ["O", 0.1092, 0.3323, 0.1027], ["O", 0.7348, 0.1158, 0.7413], ["O", 0.7854, 0.6087, 0.4534], ["O", 0.5512, 0.6148, 0.3832], ["O", 0.2448, 0.2657, 0.3742]]}, "run_times": ["r²SCAN and HSE06 on the channel in our DFT code, 2 runs (3 to 12 atoms): 22 to 28 s each on 16 vCPUs (AMD EPYC, Intel Xeon).", "melt, quench and vibrations of the glass with PET-MAD, 6 runs (116 atoms): 2,317 to 2,415 s each on 4 vCPUs (AMD EPYC).", "r²SCAN relaxation of the glass in our DFT code, 6 runs (116 atoms): 118 to 211 s each on 16 vCPUs (AMD EPYC, Intel Xeon).", "levels of the glass in our DFT code, once with HSE06 and twice with dielectric-dependent PBE0, 6 runs (116 atoms): 167 to 314 s each on 16 vCPUs (AMD EPYC, Intel Xeon).", "melt and quench of the film with PET-MAD, 16 runs (147 atoms): 955 to 2,383 s each on 4 vCPUs (AMD EPYC, Intel Xeon).", "relaxation of the sheet on the film with PET-MAD and D3, 16 runs (183 atoms): 334 to 704 s each on 4 vCPUs (AMD EPYC, Intel Xeon).", "r²SCAN+rVV10 relaxation of the stack in our DFT code, 16 runs (183 atoms): 50 to 267 s each on 16 vCPUs (AMD EPYC, Intel Xeon)."]}